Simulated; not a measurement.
{"film": "amorphous In–Zn oxide (In:Zn = 1:2)", "defect": "an oxygen vacancy", "method": "Plane-wave PAW DFT in VASP 6.6.1, with the potentials In_d, Ga_d_GW, Zn, O and H, at 450 eV, in a periodic amorphous cell of about 72 metal atoms, made self-consistent at the one k-point (¼, ¼, ¼). Each run begins with a rough one in PBEsol, which in a charged cell gives a BRMIX warning, as it starts from neutral atoms. Every run is a single point at a structure that r²SCAN relaxed in our DFT code, in a cell that a learned potential had quenched. A defect's structure is a minimum from a search about one site. It needn't be the lowest there, nor its charge the stable one. The cell has one defect for about 100 O, and a uniform background cancels any charge. Its O are matched to the perfect film's by the least movement, which also names any vacant site, and a distance from the defect is from the nearest of that site and its H. r²SCAN and LAK are meta-GGAs, and HSE06 is a screened hybrid. A shift is a core electron's binding energy, as XPS sees it, less its element's mean in the perfect cell. An initial-state shift has no hole, and is that of the depth of r²SCAN's 1s level, for the metals too. A shift with the hole comes from the cost in total energy of taking an electron from one atom's O 1s, In 3d, Ga 2p or Zn 2p shell and out of the cell, while the valence electrons relax, without spin, and the atoms and the other core electrons are held. That cost less the 1s level's depth is set against its mean over eight O, or two atoms of that metal, drawn at random from the perfect cell, and the difference is added to the initial-state shift. A defect's cell is aligned with the perfect one on the levels of the half of the atoms that lie furthest from the defect. The atoms described are any hydroxyl's O, the nearest metal to any H on metal and, where electrons are trapped, the nearby metal or pair of metals whose spheres gain most s electrons in r²SCAN. Beside an H, those must also match the metals that hold the electrons in our DFT code. If that leaves no O or no metal, the most changed one is added, which is that within 4 Å whose 1s level the defect moves most, up or down. In, Ga and Zn count as bonded to O within 2.65, 2.35 and 2.5 Å, and to H within 2.45, 2.2 and 2.25, and H to O within 1.3.", "film's_making": "The film is modelled by 7 cubic, periodic and stoichiometric cells of 156 atoms, with no surface and no hydrogen of their own. A learned potential cooled each from a melt, at 10 K/ps from 1,900 to 700 K, at no pressure. 1 more of this film's cells was dropped for beginning to crystallise. r²SCAN relaxed the cells to zero pressure, though a cube keeps a shear stress of about 1 GPa, and aged them: it put a vacancy (neutral, and +2) or a proton at each O, or a hydride beside each metal atom, relaxed, undid that and relaxed again, and kept any form that was over 0.04 eV lower with no O–O or metal–metal bond. A wider search can still find lower ones. A sputtered or ALD film isn't made so, and its structure may differ.", "known_errors": "An initial-state shift can have the wrong sign beside a defect: in our first 450 or so defects, r²SCAN's hole added 0.4 to 1.0 eV at a hydroxyl, and took 0.3 to 1.0 eV from a metal with trapped electrons, 0.2 ± 0.1 from a hydride's metal and 0.1 ± 0.2 from an O beside a vacancy. Beside a charged defect that was alone, with no free carriers, the shifts would be roughly 0.2 eV higher for each positive charge and lower for each negative one, which can be 100% of them, and that isn't added. The few drawn atoms leave the zero of the shifts with a hole unsure by about 0.04 eV, or 8% of a shift of 0.5 eV. In five defects' cells, a cutoff of 600 eV or four k-points moved r²SCAN's shifts by at most 0.01 eV, or 2% of their mean size. Between gases, such shifts were within about 5% of those of PySCF with all electrons, though each metal had only two or three gases. No larger cell was tried, and no second code has repeated a film.", "lab_check": "Against hydroxyls' measured O 1s shifts in eight crystalline hydroxides and oxyhydroxides, r²SCAN's were 14% (0.16 eV) off on average, mostly too small, which passes our bar of 25%. LAK's and HSE06's were 12% off. In amorphous InGaZnO₄, ZnGa₂O₄ and ZnAl₂O₄, seven separations of O 1s from a metal's line, less the same in that metal's own oxide, were 92% (0.23 eV) off in r²SCAN, which misses that bar, though the sources themselves scatter by 0.1 to 0.3 eV. The shifts of metal–metal bonds in GaSe and InSe had the right sign and were 33% too small, but are too few for a test. No shift at a vacancy or a hydride was checked.", "series": "XPS shifts: oxygen vacancies in amorphous In–Zn oxide (In:Zn = 1:2)", "cell": {"name": "cell 4, site 146", "atoms_with_no_defect": "In24 Zn48 O84", "side_Å": 12.48, "film's_density_g/cm³": 6.17}, "charge": "+2", "metals_about_the_vacant_site_in_the_perfect_film": "InZn3", "atoms_within_4_Å_of_the_defect_or_described_below,_by_their_numbers_in_this_cell,_xyz_in_Å": "the vacant site: 0.00 0.00 0.00; Zn 41: -1.17 -1.50 -1.64; In 13: -1.42 -1.59 1.74; Zn 60: 0.58 2.80 0.26; O 82: -1.97 0.45 2.08; O 153: 0.51 -1.89 2.24; O 116: -2.07 -2.19 -0.11; Zn 27: 2.99 0.40 -0.09; O 130: -1.25 2.75 -0.33; Zn 52: -1.42 1.72 -2.09; O 142: 2.73 -1.44 -0.58; O 126: 2.30 2.14 -0.34; O 98: -2.42 0.03 -2.05; O 72: 0.43 1.39 -2.87; O 127: 2.85 -0.05 1.85; O 77: 0.11 -3.15 -1.48; Zn 68: -2.63 2.09 1.00; Zn 66: 1.51 -0.59 3.16; Zn 67: -0.76 1.63 3.10; O 78: 0.21 3.07 2.14; O 75: -0.51 -1.53 -3.51; Zn 24: 1.86 2.54 -2.24; Zn 51: 2.06 -3.18 -0.98", "atoms": [{"line": "O 1s of atom 142", "is": "the most changed O within 4 Å", "neighbours_(and_how_many_O_each_metal_has)": "Zn at 1.91 Å (4 O), Zn at 1.93 Å (4 O), In at 2.15 Å (5 O)", "from_the_defect_Å": 3.14, "in_the_perfect_film": "Zn at 1.92 Å (4 O), Zn at 1.93 Å (4 O), In at 2.25 Å (5 O), In at 2.58 Å (6 O)", "moved_from_there_Å": 0.25, "initial-state_shift_in_r²SCAN_eV": -0.25, "of_which_the_change_from_the_perfect_film_eV": -0.36, "shift_with_the_hole_eV": {"r²SCAN": -0.28, "LAK": -0.27, "HSE06": -0.3}}, {"line": "Zn 2p of atom 41", "is": "the most changed metal within 4 Å", "neighbours": "O at 1.91, 1.98, 2.02 and 2.10 Å; nearest metal In at 2.91 Å", "from_the_defect_Å": 2.51, "in_the_perfect_film": "O at 2.03, 2.04, 2.04, 2.12 and 2.25 Å; nearest metal In at 2.92 Å", "moved_from_there_Å": 0.5, "initial-state_shift_in_r²SCAN_eV": 0.53, "of_which_the_change_from_the_perfect_film_eV": 0.63, "shift_with_the_hole_eV": {"r²SCAN": 0.65, "LAK": 0.65, "HSE06": 0.72}}], "other_atoms_within_4_Å": {"columns": "the atom (and its neighbours), its distance from the defect in Å, its initial-state shift in r²SCAN, and the change in that from the perfect film, in eV", "rows": ["In 13 (5 O) 2.75 0.27 0.34", "Zn 60 (4 O) 2.87 0.33 0.30", "O 82 (InZn3) 2.90 0.55 0.13", "O 153 (In2Zn) 2.97 0.25 0.33", "O 116 (In2Zn2) 3.02 0.40 0.30", "Zn 27 (4 O) 3.02 -0.05 0.17", "O 130 (InZn3) 3.04 0.30 0.29", "Zn 52 (4 O) 3.05 -0.03 0.04", "O 126 (InZn3) 3.16 0.46 0.26", "O 98 (InZn3) 3.18 0.01 0.21", "O 72 (Zn4) 3.22 0.23 0.12", "O 127 (InZn3) 3.40 -0.13 -0.07", "O 77 (In2Zn2) 3.48 0.34 0.23", "Zn 68 (4 O) 3.51 0.01 0.23", "Zn 66 (4 O) 3.55 -0.44 0.00", "Zn 67 (4 O) 3.59 0.06 -0.03", "O 78 (InZn3) 3.75 -0.06 -0.07", "O 75 (In2Zn2) 3.86 0.42 0.09", "Zn 24 (4 O) 3.86 -0.06 0.12", "Zn 51 (4 O) 3.91 0.16 -0.01"]}, "initial-state_shifts_in_r²SCAN_of_the_cell's_83_O": {"mean_change_from_the_perfect_film_of_the_12_within_4_Å_eV": 0.12, "greatest_eV": {"here": 0.55, "at_the_same_sites_in_the_perfect_film": 0.57}, "number_over_+0.8_eV": {"here": 0, "at_the_same_sites_in_the_perfect_film": 0}}, "rough_addition_to_the_shifts_beside_the_defect_if_it_were_alone,_with_no_background_or_free_carriers,_as_a_point_charge_in_the_film's_calculated_static_permittivity_eV": 0.38, "mean_seconds_for_one_hole_on_16_vCPUs,_with_the_last_two_starting_from_r²SCAN's_orbitals": {"the start in PBEsol": 200, "r²SCAN": 364, "LAK": 378, "HSE06": 1848}, "run_times": ["r²SCAN ground state, with core levels and field gradients, in VASP, 2 runs (155 to 156 atoms): 568 to 675 s each on 16 vCPUs (AMD EPYC).", "single points with a core hole in r²SCAN, then LAK, then HSE06, in VASP, 2 runs (155 atoms): 1,956 to 3,629 s each on 16 vCPUs (AMD EPYC, Intel Xeon).", "LAK ground state, with core levels and field gradients, in VASP (155 atoms): 581 s on 16 vCPUs (AMD EPYC).", "HSE06 ground state, with core levels and field gradients, in VASP (155 atoms): 2,652 s on 16 vCPUs (AMD EPYC)."]}